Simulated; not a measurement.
{"formula": "La2TiVS6", "space_group": "P2_1/c", "property": "effective masses", "method": {"name": "r²SCAN without spin–orbit coupling or phonons, as the bare bands' conductivity masses, averaged over each edge's carriers at 300 K", "program": "The DFT code and BoltzTraP2 26.3.1", "known_error": "We have no test on magnets or on bands as narrow as its holes', whose masses depend strongly on the functional, and whose real carriers often hop as small polarons."}, "notes": ["A carrier's mass is the harmonic mean over directions.", "The distance to the next band is the least at one k-point, among the states within 0.1 eV of the edge.", "The moments are held in their order, which a real crystal may have lost at 300 K. Another order, even of nearly the same energy, can halve or double a heavy mass.", "Coordinates of k are in the reciprocal axes of the conventional cell.", "The remaining notes are on the crystal's structure and ground state.", "r²SCAN can choose the wrong magnetic order, or give one to a crystal that really has none."], "caution": "Some of these results are doubtful; see the notes after them.", "values": {"electron_mass_mₑ": 1.9, "electron_masses_by_direction_mₑ": {"along b": 0.97, "at 17° from a": 2.8, "at 17° from the normal to the ab plane": 6.2}, "electron_density_of_states_mass_mₑ": 3.0, "effective_density_of_conduction_states_at_300_K_per_cm3": 1.3e+20, "conduction_bottom_at": "Γ", "distance_to_the_next_conduction_band_of_its_spin_eV": 0.01, "hole_mass_mₑ": 3.4, "hole_masses_by_direction_mₑ": {"at 11° from the normal to the ab plane": 2.1, "across that direction": 4.9}, "hole_density_of_states_mass_mₑ": 4.4, "effective_density_of_valence_states_at_300_K_per_cm3": 2.4e+20, "valence_top_at": "zone-boundary point k = (0.5, 0.5, 0)", "distance_to_the_next_valence_band_of_its_spin_eV": 0.01}, "structure": {"cell": {"a": 6.416, "b": 7.034, "c": 11.297, "beta": 124.05}, "sites": [["La", "4e", 0.2847, 0.0948, 0.7507], ["Ti", "2a", 0, 0, 0], ["V", "2d", 0.5, 0, 0.5], ["S", "4e", 0.1471, 0.0169, 0.2482], ["S", "4e", 0.2302, 0.6957, 0.0494], ["S", "4e", 0.3631, 0.1885, 0.0488]], "relaxed_in": "r²SCAN", "starting_structure": "a calculated one from the Alexandria database"}, "ground_state": {"method": "r²SCAN", "program": "dft", "energy_above_hull_meV_per_atom": 0, "magnetic_order": "antiferromagnetic"}, "notes_on_the_results": {"notes": ["The gap of these bands, 0.39 eV, is well under HSE06's, 1.19, but HSE06 can overstate the gaps of such compounds, so either may be the nearer.", "The real crystal may be a metal, without these band edges.", "The remaining notes are on the crystal's structure and ground state.", "Without a U, the gap in r²SCAN of a compound with moments on an open d shell can be several times too narrow."]}, "run_times": {"this_property": ["r²SCAN single point with band energies, 6 runs (20 atoms, 96 k-points, spin-polarised): from 29 s (bands at 1 k-point) to 90 s (bands at 320 k-points) on 16 vCPUs (AMD EPYC), summing to 7.0 min.", "BoltzTraP2, band interpolation and Boltzmann transport (20 atoms, 18 bands, 586 irreducible k-points): 13 s on 4 vCPUs (AMD EPYC).", "Together these used 1.9 vCPU-hours."]}}